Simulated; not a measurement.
{"formula": "Cu3Au12Zn", "space_group": "P4/mmm", "property": "Mössbauer parameters", "of": {"nucleus": "197Au"}, "method": {"name": "r²SCAN", "program": "dft", "known_error": "Those of linear gold(I) were 11 to 38% too small, and those of square-planar gold(III) up to 1.9 mm/s off, most of all where the measured one is near zero."}, "notes": ["Spin–orbit coupling is left out, which can move the gradients at and beside Au. In our tests it moved some heavy elements' by next to nothing, and Bi's in Bi₂Se₃ by over half."], "caution": "Some of these results are doubtful; see the notes after them.", "values": {"sites": {"Au1": {"isomer_shift_mm_per_s": null, "quadrupole_splitting_mm_per_s": -0.56, "Vzz_1e21_V_per_m2": -5.31, "asymmetry": 0, "Vzz_axis": "along c"}, "Au2": {"isomer_shift_mm_per_s": null, "quadrupole_splitting_mm_per_s": -1.08, "Vzz_1e21_V_per_m2": -10.2, "asymmetry": 0, "Vzz_axis": "along c"}, "Au3": {"isomer_shift_mm_per_s": null, "quadrupole_splitting_mm_per_s": -0.57, "Vzz_1e21_V_per_m2": -5.38, "asymmetry": 0, "Vzz_axis": "along c"}, "Au4": {"isomer_shift_mm_per_s": null, "quadrupole_splitting_mm_per_s": -0.59, "Vzz_1e21_V_per_m2": -5.6, "asymmetry": 0.06, "Vzz_axis": "at right angles to c"}, "Au5": {"isomer_shift_mm_per_s": null, "quadrupole_splitting_mm_per_s": -0.77, "Vzz_1e21_V_per_m2": -7.22, "asymmetry": 0.11, "Vzz_axis": "at right angles to c"}}}, "structure": {"cell": {"a": 4.03, "c": 16}, "sites": [["Cu", "1a", 0, 0, 0], ["Cu", "2g", 0, 0, 0.2475], ["Au", "1c", 0.5, 0.5, 0], ["Au", "1d", 0.5, 0.5, 0.5], ["Au", "2h", 0.5, 0.5, 0.2485], ["Au", "4i", 0, 0.5, 0.1241], ["Au", "4i", 0, 0.5, 0.373], ["Zn", "1b", 0, 0, 0.5]], "relaxed_in": "r²SCAN", "starting_structure": "a calculated one from the Alexandria database"}, "ground_state": {"method": "r²SCAN", "program": "dft", "energy_above_hull_meV_per_atom": 16, "magnetic_order": "none"}, "notes_on_the_results": {"notes": ["The parameters are for atoms at rest. Velocities are for the γ ray of 77.3 keV. The splitting has the sign of eQVzz, for the ground level's tabulated quadrupole moment Q of +547 mb (Stone, IAEA, INDC(NDS)-0833, 2021). A site's number counts its element's sites in the structure's order.", "At Au1 the isomer shift comes out as +0.15 mm/s.", "At Au2 the isomer shift comes out as +0.28 mm/s.", "At Au3 the isomer shift comes out as +0.10 mm/s.", "At Au4 the isomer shift comes out as +0.17 mm/s.", "At Au4, a coarser mesh of k-points changes the quadrupole splitting by 0.06 mm/s.", "At Au5 the isomer shift comes out as +0.15 mm/s.", "At Au5, a coarser mesh of k-points changes the quadrupole splitting by 0.04 mm/s.", "By Löwdin's projections in the DFT code, Au2's d orbitals hold 9.77 electrons, and dxy + dx²−y² − (dxz + dyz)/2 − dz² is +0.01, with z along the axis of Vzz; Au4's d orbitals hold 9.76 electrons, and dxy + dx²−y² − (dxz + dyz)/2 − dz² is +0.02, with z along the axis of Vzz; Au5's d orbitals hold 9.77 electrons, and dxy + dx²−y² − (dxz + dyz)/2 − dz² is +0.01, with z along the axis of Vzz. These counts move charge from anions to cations, so they compare only between sites with like neighbours, and to about 0.03 electron. A positive imbalance makes Vzz more positive, but uneven p orbitals, which aren't counted, often outweigh it.", "The isomer shift is against a source in Pt, from the density at the nucleus by a straight line that is fitted to the measured shifts of 12 sites. It misses those by nearly a fifth of their range, so the shift isn't given as a value."]}, "run_times": {"this_property": ["r²SCAN single point with electric field gradients (16 atoms, 726 k-points): 2.1 min on 4 vCPUs (Intel Xeon).", "r²SCAN single point with electric field gradients on a coarser k-mesh as a check (16 atoms, 324 k-points): 26 s on 4 vCPUs (Intel Xeon).", "r²SCAN single point (16 atoms, 864 k-points): 67 s on 16 vCPUs (Intel Xeon).", "Together these used 28 vCPU-minutes."]}}